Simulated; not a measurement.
{"formula": "LuPdAl", "space_group": "P-62m", "property": "orbital make-up of the electronic states", "method": {"name": "r²SCAN, with Löwdin's projections of the states", "program": "our DFT code", "known_error": "In our tests on 61 crystals, our DFT code and VASP agreed within 0.05 eV on a centre and 1 point on a share nine times in ten, but another choice of orbitals often changes a share by 10 to 60% of itself, and typically moves a centre by 0.1 eV, or by 0.3 for an early metal's d and 0.7 for a metal's p."}, "notes": ["Our DFT code projects the states on free atoms' orbitals, made orthogonal by Löwdin's method, and our own script averages over energy, so counts and shares are approximate.", "A shell's centre is the mean energy of the middle 80% of its filled states, over all its element's atoms, and its marks are the means around their 10% and 90% points. Its count includes its share of the bonds, so a formally empty shell has one too.", "Energies are from the Fermi level, and states are counted down to −12 eV, or −17 for Lu 5d and Al 3p. A shell may have gaps between its marks, so its centre is a mean and needn't be a level. Weight in a distant band can pull a mark far out, and the centre too.", "Densities of states are of both spins, and are converged to about 5%, except beside narrow peaks and in dips. Those at the Fermi level are averaged over about 0.1 eV, so beside a steep edge they take in its tail.", "The rest of the states lies in shells that aren't named, such as most elements' outer s, or in no orbital, as between the atoms. Most metals' empty p shells aren't projected on, so their neighbours' counts and shares take in part of that weight.", "The d shell of Lu is wide enough to take in part of the neighbours' states, so its weight in the filled states and at the Fermi level can be too high.", "r²SCAN puts Lu's filled 4f levels too high, so their centre is too shallow.", "These states are calculated without spin–orbit coupling, which would split Lu 4f."], "caution": "The crystal's structure or ground state is in some doubt; see the notes after the results.", "structure": {"cell": {"a": 7.106, "c": 3.89}, "sites": [["Lu", "3f", 0.4146, 0, 0], ["Pd", "1a", 0, 0, 0], ["Pd", "2d", "1/3", "2/3", 0.5], ["Al", "3g", 0.7575, 0, 0.5]], "relaxed_in": "r²SCAN", "starting_structure": "a calculated one from the Materials Project"}, "values": {"filled_shells": {"Lu 5d": {"electrons_per_atom": 2.1, "centre_eV": -2.6, "lower_mark_eV": -5.7, "upper_mark_eV": -0.3}, "Lu 4f": {"electrons_per_atom": 14.0, "centre_eV": -4.95, "lower_mark_eV": -5.0, "upper_mark_eV": -4.9}, "Pd 4d": {"electrons_per_atom": 9.3, "centre_eV": -3.86, "lower_mark_eV": -4.9, "upper_mark_eV": -2.7}, "Al 3p": {"electrons_per_atom": 2.3, "centre_eV": -2.82, "lower_mark_eV": -6.0, "upper_mark_eV": -0.4}}, "states_at_the_fermi_level_per_eV_per_atom": 0.57, "mean_states_per_eV_per_atom_in_ranges_from_the_fermi_level": {"−1.5 to 0 eV": 0.49, "−0.3 to 0 eV": 0.6, "0 to 0.3 eV": 0.62, "0 to 1.5 eV": 0.43}, "shares_at_the_fermi_level_percent": {"Lu 5d": 43, "Al 3p": 33, "Pd 4d": 10, "the rest": 14}, "states_at_the_fermi_level_per_eV_per_atom_of_its_element": {"Lu 5d": 0.73, "Lu 4f": 0.003, "Pd 4d": 0.18, "Al 3p": 0.57}}, "ground_state": {"method": "r²SCAN", "program": "our DFT code", "energy_above_hull_meV_per_atom": 16, "magnetic_order": "none"}, "notes_on_the_results": {"notes": ["Within 1.5 eV of the Fermi level the density of states, per eV and atom and averaged over about 0.1 eV, is highest (0.63) at +0.25 eV. It stays above half of that from −1.38 to +0.72 eV. Within 1.5 eV of the Fermi level it is lowest (0.26) at the lower end of that range.", "The remaining notes are on the crystal's structure and ground state.", "The crystal lies 16 meV per atom above another structure of this formula, one built by analogy with a form of TmPdAl, in space group Pnma."]}, "run_times": {"this_property": ["Our DFT code, r²SCAN single point with density of states (9 atoms, 324 k-points, 2,057-point k-mesh for the density of states): 24 s on 16 vCPUs (AMD EPYC)."]}}